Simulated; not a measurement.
{"formula": "CsPO3", "space_group": "Pnma", "property": "electronic permittivity and Born charges", "method": {"name": "HSE06 perturbation theory, with the ions held, on the structure from r²SCAN", "program": "dft", "known_error": "In our tests of HSE06 on 19 crystals without moments, the electronic permittivity was typically 2% from the measured one, and at worst 35% too low."}, "notes": ["The indices and the reflectance, at normal incidence, hold well below the gap and above the vibrations, and the polarisability is by Clausius and Mossotti's relation. A single permittivity is a mean over directions, and the single index and the reflectance follow from the mean electronic permittivity. The principal indices are listed lowest first, and the birefringence is their spread.", "Tensors have x along a and y in the plane of a and b, and a Born tensor is that of the atom at its site's listed position, with a row for each direction of the field. An element's sites are numbered in the structure's order.", "The remaining notes are on the crystal's structure and ground state.", "The gap in r²SCAN is typically 20 to 30% too narrow, by our tests."], "caution": "Some of these results are doubtful; see the notes after them.", "values": {"electronic_permittivity": 2.27, "refractive_index": 1.51, "principal_refractive_indices": [1.5, 1.511, 1.513], "birefringence": 0.013, "reflectance_below_the_gap": 0.041, "electronic_polarisability_Å3_per_formula_unit": 7.05, "electronic_permittivity_tensor": [[2.28, 0, 0], [0, 2.29, 0], [0, 0, 2.25]], "born_charges_e": [{"site": "Cs", "mean": 1.33, "tensor": [[1.33, 0, -0.01], [0, 1.44, 0], [-0.03, 0, 1.21]]}, {"site": "P", "mean": 3.4, "tensor": [[3.7, 0, 0.36], [0, 3.1, 0], [-0.48, 0, 3.38]]}, {"site": "O1", "mean": -1.77, "tensor": [[-2.57, 0, -1.17], [0, -0.9, 0], [-0.95, 0, -1.84]]}, {"site": "O2", "mean": -1.48, "tensor": [[-1.23, 0.08, 0], [0.09, -1.83, 0.3], [-0.14, 0.42, -1.37]]}]}, "structure": {"cell": {"a": 4.588, "b": 6.522, "c": 13.247}, "sites": [["Cs", "4c", 0.2164, 0.25, 0.0969], ["P", "4c", 0.334, 0.25, 0.8219], ["O", "4c", 0.1724, 0.25, 0.7137], ["O", "8d", 0.2212, 0.5531, 0.3753]], "relaxed_in": "r²SCAN", "starting_structure": "a calculated one from the Materials Cloud three-dimensional crystals database, as copied in the data set Massive Atomic Diversity"}, "ground_state": {"method": "r²SCAN", "program": "dft", "energy_above_hull_meV_per_atom": 13, "magnetic_order": "none"}, "notes_on_the_results": {"notes": ["The structure's stability wasn't tested in HSE06. In r²SCAN a vibration at Γ is imaginary, at 41i cm⁻¹.", "The remaining notes are on the crystal's structure and ground state.", "The crystal lies 13 meV per atom above another structure of this formula, one from the Materials Project in space group P2_1/c."]}, "run_times": {"this_property": ["HSE06 single point (20 atoms, 8 k-points): 12 s on 16 vCPUs (AMD EPYC).", "HSE06 DFPT permittivity and Born charges with their ground state (20 atoms, 8 k-points, further k-points of its own for the field's response): 43 s on 16 vCPUs (AMD EPYC).", "Together these used 15 vCPU-minutes."]}}